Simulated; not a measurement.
{"material": "amorphous SiO₂/largely crystalline HfO₂ with an oxide layer of 75% Pr and 25% Sr", "family": "dipole layers between amorphous silica and largely crystalline hafnia", "design": {"dopant": "Sr", "codopant": "Pr", "share": 75}, "added_cations_1e14_per_cm2": {"Pr": 5.44, "Sr": 1.81}, "method": "Learned potentials made this structure. NEP89 quenched the two films, and PET-MAD relaxed them, and then, with every mass set to 25 u, melted the middle of the stack at 5000 K, held it at 3200 K for 4.5 ps, cooled it to 1400 K in 9 ps and then to 100 K, and relaxed it. r²SCAN in our DFT code at 500 eV (PAW, Γ point, dipole correction) then relaxed it for up to 12 steps, towards 0.12 eV/Å. Atoms tagged 0 stayed where the potentials put them, and those tagged 2 moved as one body. The undoped stacks' and crystalline oxides' values were calculated beforehand in our DFT code, with the same PAW files. A threshold shift is the vacuum step of a blank, which is the same stack with a layer of HfO₂, less this stack's. The learned potential is poor for open 4f shells, so it melted La in place of Pr, and only the DFT relaxation tells the two apart. There Pr is trivalent, with its 4f electrons held in the core, so their levels are left out of the gap.", "check_against_measurements": "This method missed its check: for six elements, differences between mean shifts were 0.32 V off, where 0.25 was allowed and predicting no change gives 0.44. That supports a large change's direction, and not its size. The other quantities are unchecked. No measured shift was compared for Pr. Measured with Sr alone, in other stacks: the most negative of five caps of unknown dose (Kirsch et al., Applied Physics Letters, 2008), whose shifts were 0.25 to 0.6 V in size (Sivasubramani et al., VLSI Symposium 2007).", "limits": "There is no silicon channel, gate metal or fixed charge, and the layer was put at the interface by hand. The potentials have no explicit long-range electrostatics. PET-MAD's energies favour large dipoles more than r²SCAN's do, so it probably exaggerates differences between layers. The slab's free faces can set its gap. The melt's height is fixed by an assumed volume for each oxide, which the added thickness mostly repeats.", "note": "This is one small glass. Its step scatters from glass to glass by 0.6 to 1.2 V, depending on the layer, so only the mean of many is a prediction. A state's shares are as our DFT code divides it among the atoms, and another division would give other shares.", "caution": "Some of these results are doubtful; see the notes after them.", "zero_of_the_shifts": "The blank only adds HfO₂ to HfO₂, which should shift nothing, yet its vacuum step lies 0.26 ± 0.05 V from that of the stack with no layer, for an unknown cause. So the zero of these shifts is unsure by about that much, and those from the blank were mostly more negative than the measured ones.", "threshold_shift_of_all_cells_V": {"mean": -0.801, "standard_error": 0.067, "cells": 128, "mean_from_the_stack_with_no_layer": -0.536}, "r2SCAN": {"vacuum_step_hafnia_less_silica_eV": -1.253, "slab_gap_eV": 3.917, "highest_filled_state_shares": {"O": 0.95, "Si": 0.0, "Hf": 0.03, "Pr": 0.01, "Sr": 0.01}, "lowest_empty_state_shares": {"O": 0.39, "Si": 0.0, "Hf": 0.61, "Pr": 0.0, "Sr": 0.0}, "threshold_shift_V": -0.116, "largest_force_left_eV_per_angstrom": 1.877, "dopants": {"Pr": {"effective_coordination_number": 4.9, "oxygen_bond_angstrom": 2.39, "share_of_its_oxygens_on_Si": 0.68, "share_of_its_oxygens_on_Hf": 0.4}, "Sr": {"effective_coordination_number": 6.65, "oxygen_bond_angstrom": 2.552, "share_of_its_oxygens_on_Si": 0.73, "share_of_its_oxygens_on_Hf": 0.47}}, "Si_O_Si_bridges": 39, "oxygens_on_one_Si": 19, "O_O_bonds": 0}, "structure_from_the_learned_potentials": {"cell_angstrom": [10.5, 10.5, 29.0], "elements": "O O Si O O O O Si Si O O Si O O O Si O O Si Si Si O O Si O O O Si O O Si Si O O O O O Si Si O O O Si Si O O Si O O Si O O O O O O O O O Si O Si Si O O O O Si Si O O Si Hf O O O Hf Hf O O O Hf O Hf O Hf Hf O O Hf Hf O O O O Hf O O O O Hf Hf O Hf Hf O O O O O O O O O Hf Hf Hf Hf O O O O O Hf O O Hf O O O O Hf O O O Hf Hf O O O Hf O O O O Pr O Pr O O O Pr O Pr Sr O Pr O Pr Sr O O O", "tags": "1000101110101100011011011111001100111011010100010001010111100101000010001122121211112122222221222112121221121122111212221221111111121222112212211111111111111111111", "positions_angstrom": [[0.48, 3.396, 11.788], [0.514, 7.755, 7.838], [7.578, 5.099, 5.877], [5.448, 2.96, 7.231], [0.68, 0.749, 12.028], [6.96, 9.418, 5.659], [0.675, 10.348, 14.572], [10.121, 5.853, 15.352], [2.616, 0.564, 9.356], [1.35, 4.02, 5.292], [3.331, 10.462, 10.623], [0.034, 3.964, 6.277], [1.382, 1.609, 9.7], [9.201, 8.522, 12.137], [3.249, 5.728, 5.522], [6.077, 6.374, 8.13], [7.47, 6.648, 5.303], [9.7, 6.214, 9.363], [0.418, 1.947, 10.965], [3.808, 7.034, 6.287], [7.921, 1.469, 14.023], [6.518, 2.25, 13.954], [5.039, 7.69, 5.458], [0.005, 3.299, 13.385], [0.799, 6.813, 11.888], [5.197, 5.536, 14.346], [7.226, 2.456, 9.559], [5.904, 2.879, 10.504], [6.71, 7.757, 7.563], [0.316, 5.029, 7.468], [8.346, 1.203, 9.581], [7.911, 9.501, 11.936], [4.504, 6.445, 7.661], [2.979, 3.756, 7.364], [9.024, 2.587, 13.409], [7.92, 10.413, 10.506], [8.725, 5.934, 12.291], [4.164, 3.02, 8.188], [9.855, 7.08, 12.6], [1.165, 2.384, 13.995], [4.05, 3.232, 5.04], [3.371, 7.523, 11.03], [5.555, 2.891, 5.624], [1.372, 0.813, 13.501], [9.461, 0.794, 8.471], [3.743, 1.508, 8.596], [9.966, 0.881, 6.941], [9.381, 2.107, 10.511], [0.534, 10.145, 6.628], [2.902, 4.169, 5.772], [2.411, 9.718, 8.368], [6.312, 6.228, 9.706], [6.595, 4.036, 5.112], [6.323, 4.036, 11.576], [0.008, 2.388, 6.664], [5.492, 8.993, 19.962], [6.101, 4.645, 16.66], [1.796, 6.031, 9.507], [3.022, 5.166, 11.813], [0.559, 6.25, 8.479], [9.084, 4.483, 5.711], [4.711, 4.702, 15.728], [1.488, 8.949, 7.282], [4.758, 3.634, 9.575], [8.576, 0.774, 6.131], [6.12, 1.372, 5.449], [6.996, 5.216, 7.412], [7.029, 0.372, 6.385], [2.2, 6.381, 11.087], [2.605, 8.134, 6.396], [6.599, 0.377, 8.01], [6.583, 7.89, 5.939], [2.043, 0.068, 16.136], [8.362, 7.354, 18.249], [6.577, 5.521, 23.952], [1.658, 0.273, 22.146], [4.427, 3.787, 19.89], [2.769, 9.02, 22.428], [0.083, 1.757, 19.409], [9.434, 3.771, 21.948], [8.123, 3.724, 18.251], [2.056, 5.578, 17.94], [8.257, 1.156, 15.552], [9.439, 3.595, 19.734], [4.134, 2.023, 23.916], [1.729, 8.804, 18.781], [0.182, 0.27, 23.533], [4.188, 0.274, 21.952], [9.383, 2.023, 23.908], [2.772, 2.023, 22.437], [8.018, 5.52, 22.424], [9.381, 5.526, 23.904], [6.578, 9.016, 23.953], [3.005, 2.049, 20.311], [1.325, 2.021, 23.96], [5.433, 0.267, 23.537], [4.185, 3.77, 21.953], [0.77, 6.922, 18.979], [10.032, 7.156, 14.271], [6.904, 3.768, 22.145], [4.492, 7.186, 19.791], [5.432, 7.268, 23.531], [0.804, 9.351, 17.082], [5.432, 3.769, 23.538], [8.02, 2.02, 22.43], [8.607, 5.518, 20.144], [3.168, 7.406, 18.214], [1.655, 3.771, 22.147], [5.782, 5.268, 19.619], [5.42, 2.116, 19.417], [9.432, 7.27, 21.941], [6.905, 0.269, 22.143], [0.859, 5.894, 16.358], [6.87, 8.776, 16.349], [1.83, 2.319, 18.569], [0.18, 3.771, 23.536], [6.887, 9.005, 18.366], [2.768, 5.522, 22.43], [1.324, 5.523, 23.954], [9.436, 0.274, 21.946], [1.678, 1.923, 16.688], [4.183, 7.268, 21.946], [6.577, 2.017, 23.957], [4.368, 0.273, 19.683], [0.147, 9.241, 19.913], [0.694, 4.14, 18.795], [9.282, 0.288, 19.838], [8.242, 2.003, 20.359], [3.641, 9.55, 15.86], [8.266, 0.075, 18.138], [3.037, 8.971, 20.339], [0.18, 7.27, 23.528], [8.16, 8.994, 20.287], [1.651, 7.271, 22.136], [4.135, 9.019, 23.903], [8.018, 9.02, 22.422], [7.258, 5.588, 18.106], [3.592, 5.634, 16.421], [6.902, 7.27, 22.135], [1.326, 9.018, 23.953], [9.539, 7.401, 19.851], [9.384, 9.021, 23.898], [4.133, 5.523, 23.908], [6.497, 8.735, 11.798], [3.148, 5.579, 20.247], [5.074, 6.289, 11.806], [2.955, 0.665, 13.694], [6.729, 1.871, 17.315], [5.79, 7.192, 18.133], [5.411, 1.542, 11.218], [10.337, 4.645, 14.217], [8.391, 4.825, 10.267], [5.505, 0.01, 17.992], [4.842, 7.809, 16.005], [9.174, 9.335, 15.74], [3.217, 3.826, 18.28], [5.39, 9.915, 9.951], [2.699, 0.223, 18.414], [4.274, 2.471, 13.276], [7.496, 4.614, 14.156], [8.672, 5.666, 16.029], [8.012, 0.077, 13.163], [4.328, 3.181, 15.398]]}, "structure_after_r2SCAN": {"cell_angstrom": [10.5, 10.5, 29.0], "elements": "O O Si O O O O Si Si O O Si O O O Si O O Si Si Si O O Si O O O Si O O Si Si O O O O O Si Si O O O Si Si O O Si O O Si O O O O O O O O O Si O Si Si O O O O Si Si O O Si Hf O O O Hf Hf O O O Hf O Hf O Hf Hf O O Hf Hf O O O O Hf O O O O Hf Hf O Hf Hf O O O O O O O O O Hf Hf Hf Hf O O O O O Hf O O Hf O O O O Hf O O O Hf Hf O O O Hf O O O O Pr O Pr O O O Pr O Pr Sr O Pr O Pr Sr O O O", "tags": "1000101110101100011011011111001100111011010100010001010111100101000010001122121211112122222221222112121221121122111212221221111111121222112212211111111111111111111", "positions_angstrom": [[0.354, 3.192, 11.405], [0.514, 7.755, 7.838], [7.578, 5.099, 5.877], [5.448, 2.96, 7.231], [0.405, 0.443, 11.587], [6.96, 9.418, 5.659], [0.638, 10.058, 14.169], [10.493, 5.573, 14.953], [2.548, 0.62, 9.285], [1.35, 4.02, 5.292], [3.152, 10.597, 10.64], [0.034, 3.964, 6.277], [1.229, 1.567, 9.413], [9.067, 8.308, 11.946], [3.249, 5.728, 5.522], [6.077, 6.374, 8.13], [7.47, 6.648, 5.303], [9.785, 6.137, 9.428], [0.13, 1.727, 10.618], [3.808, 7.034, 6.287], [8.376, 1.126, 13.978], [6.962, 1.825, 14.384], [5.039, 7.69, 5.458], [0.231, 3.032, 13.038], [0.937, 7.184, 11.514], [5.688, 5.892, 14.136], [7.01, 2.372, 9.411], [5.848, 2.787, 10.505], [6.71, 7.757, 7.563], [0.316, 5.029, 7.468], [7.974, 0.976, 9.266], [7.846, 9.347, 11.726], [4.504, 6.445, 7.661], [2.979, 3.756, 7.364], [9.238, 2.357, 13.289], [7.715, 10.144, 10.266], [9.014, 5.677, 12.05], [4.164, 3.02, 8.188], [9.991, 6.98, 12.272], [1.378, 1.988, 13.421], [4.05, 3.232, 5.04], [3.634, 7.797, 10.607], [5.555, 2.891, 5.624], [1.27, 0.408, 12.977], [9.461, 0.794, 8.471], [3.743, 1.508, 8.596], [9.966, 0.881, 6.941], [9.047, 1.93, 10.372], [0.534, 10.145, 6.628], [2.902, 4.169, 5.772], [2.411, 9.718, 8.368], [6.354, 6.202, 9.686], [6.595, 4.036, 5.112], [6.458, 3.916, 11.537], [0.008, 2.388, 6.664], [5.976, 8.62, 19.547], [6.414, 4.368, 16.169], [1.957, 6.156, 9.297], [3.059, 5.6, 11.703], [0.559, 6.25, 8.479], [9.084, 4.483, 5.711], [5.068, 4.693, 15.208], [1.488, 8.949, 7.282], [4.7, 3.599, 9.624], [8.576, 0.774, 6.131], [6.12, 1.372, 5.449], [6.996, 5.216, 7.412], [7.029, 0.372, 6.385], [2.359, 6.715, 10.796], [2.605, 8.134, 6.396], [6.599, 0.377, 8.01], [6.583, 7.89, 5.939], [2.466, -0.282, 15.396], [8.9, 7.053, 17.742], [7.094, 5.181, 23.455], [2.175, -0.067, 21.649], [4.906, 3.424, 19.368], [3.286, 8.68, 21.931], [0.563, 1.411, 18.797], [9.952, 3.431, 21.451], [8.59, 3.406, 17.723], [2.503, 5.275, 17.496], [8.949, 0.668, 15.367], [9.927, 3.274, 19.199], [4.652, 1.683, 23.42], [2.266, 8.526, 18.285], [0.699, -0.071, 23.037], [4.705, -0.067, 21.455], [9.9, 1.682, 23.411], [3.289, 1.682, 21.94], [8.536, 5.18, 21.928], [9.899, 5.185, 23.407], [7.095, 8.676, 23.456], [3.466, 1.733, 19.785], [1.843, 1.681, 23.464], [5.95, -0.073, 23.04], [4.702, 3.43, 21.456], [1.327, 6.607, 18.588], [10.344, 6.902, 13.926], [7.421, 3.428, 21.649], [5.021, 6.791, 19.322], [5.949, 6.928, 23.034], [1.597, 8.738, 16.39], [5.95, 3.429, 23.041], [8.538, 1.68, 21.933], [9.122, 5.185, 19.617], [3.716, 7.17, 17.779], [2.172, 3.431, 21.65], [6.24, 4.925, 19.157], [5.918, 1.762, 18.99], [9.949, 6.929, 21.444], [7.422, -0.071, 21.646], [1.197, 5.64, 15.994], [7.316, 8.48, 15.939], [2.338, 1.953, 17.983], [0.697, 3.43, 23.039], [7.369, 8.66, 17.995], [3.286, 5.182, 21.934], [1.841, 5.183, 23.458], [9.953, -0.066, 21.449], [2.194, 1.508, 16.083], [4.7, 6.928, 21.45], [7.094, 1.677, 23.46], [4.839, -0.067, 19.23], [0.611, 8.929, 19.296], [1.188, 3.783, 18.262], [9.797, -0.022, 19.369], [8.762, 1.693, 19.857], [4.478, 9.995, 15.064], [8.741, -0.298, 17.739], [3.498, 8.717, 19.879], [0.697, 6.93, 23.031], [8.671, 8.637, 19.822], [2.168, 6.931, 21.639], [4.652, 8.678, 23.406], [8.536, 8.679, 21.926], [7.755, 5.284, 17.523], [3.958, 5.532, 16.002], [7.42, 6.93, 21.638], [1.844, 8.677, 23.456], [10.058, 7.063, 19.354], [9.901, 8.681, 23.401], [4.65, 5.183, 23.411], [6.37, 8.64, 11.824], [3.622, 5.23, 19.729], [5.193, 6.095, 11.762], [2.793, -0.046, 13.17], [7.336, 1.473, 16.929], [6.307, 6.858, 17.671], [5.408, 1.428, 11.223], [10.759, 4.374, 13.87], [8.449, 4.554, 10.123], [5.981, -0.376, 17.571], [5.185, 7.824, 15.695], [9.659, 8.811, 15.552], [3.703, 3.478, 17.718], [4.994, 9.468, 10.094], [3.214, -0.098, 17.912], [4.822, 1.169, 13.502], [7.702, 4.355, 13.853], [9.029, 5.361, 15.637], [8.042, -0.018, 12.862], [4.608, 3.381, 14.39]]}, "notes_on_the_results": {"known_limit": "Where our DFT code holds a lanthanide's 4f shell in the core, it uses pslibrary's PAW files with an added f projector. That projector was set by agreement with VASP, so a repeat in VASP isn't wholly independent. "}, "run_times": ["melt and quench of 2 cells with the learned potential PET-MAD, 64 runs (163 atoms): 2,326 to 5,967 s each on 4 vCPUs (AMD EPYC, Intel Xeon).", "r²SCAN relaxation in our DFT code, 128 runs (163 atoms): 181 to 1,067 s each on 16 vCPUs (AMD EPYC, Intel Xeon).", "HSE06 single point in our DFT code, 4 runs (163 atoms): 485 to 1,467 s each on 16 vCPUs (AMD EPYC, Intel Xeon)."]}